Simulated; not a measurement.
{"formula": "TlEuMo2O8", "space_group": "P4/nnc", "property": "surface energy and band edges", "of": {"face": "(2 0 1)", "termination": "O (out of Mo2O2), with O at 1.16 Å, half a plane of Mo2O2 at 1.49 Å, O at 1.98 Å, O at 2.15 Å, TlEu at 2.24 Å, O at 2.33 Å, O at 2.50 Å, O at 2.65 Å, Mo2O (out of Mo2O2) at 2.98 Å and O at 3.32 Å beneath it as cut"}, "method": {"name": "r²SCAN on a slab, with HSE06 for the band edges that are marked so", "program": "dft", "known_error": "Magnets with a gap are untested, and on ten faces of other crystals ionisation energies were on average 0.8 eV too low in r²SCAN and 0.4 eV off in HSE06, and up to 1.7 and 1.1 too low."}, "notes": ["The slab was started in the crystal's magnetic order, and no other was tried at the face.", "Its f electrons can settle in other orbitals than the crystal's, which isn't checked directly. In our tests that moved a metal's surface energy by about 0.1 J/m², and made an oxide's far too high.", "The moments are sizes, for each element's outermost atoms, however deep those lie. Each is within a sphere whose radius is about 0.4 of its atom's shortest bond, so a change in that bond at the face changes the value by that alone.", "The cut isn't flat, but goes round some atoms.", "The cut breaks 9.6 Tl–O (3.02 Å) and 6.4 Eu–O (2.42 Å) bonds per nm², for the two new faces together.", "The slab's atoms weren't shaken in DFT, so any distortion that orders the orbitals at the face may have been missed. In our tests with a U on six faces whose ions have a choice of orbitals, shaking lowered two surface energies, by 12 and 23%.", "The slab is bare and stoichiometric. A learned potential (PET-OMat) chose its cut and starting positions, from which r²SCAN relaxed it, with its middle held. A reconstruction may have been missed.", "The remaining notes are on the crystal's structure and ground state.", "r²SCAN puts Eu's filled 4f levels too high, which narrows the gap of a compound of divalent Eu or closes it, and its volume can be 5% too small. It also binds trivalent Eu too weakly, by about 0.6 eV for each Eu atom beyond its usual error, in our test against measurement.", "Beside the open 4f shell of trivalent Ce, Eu or Yb, the gap in r²SCAN usually opens at the 4f levels, and was 4 to 8 times too narrow in our tests on five oxides.", "r²SCAN can choose the wrong magnetic order, or give one to a crystal that really has none."], "caution": "The crystal's structure or ground state is in some doubt; see the notes after the results.", "values": {"surface_energy_J_per_m2": 0.41, "ionisation_energy_eV": 7.76, "electron_affinity_eV": 7.29, "ionisation_energy_hse06_eV": 8.55, "electron_affinity_hse06_eV": 5.81, "gap_at_face_eV": 0.47, "tensile_surface_stress_averaged_over_directions_N_per_m": 0.9, "outer_atoms_move_out_from_slab_middle_A": {"O": 0.13}, "moment_within_spheres_of_topmost_atoms_μB": {"Eu": 5.97}, "their_moment_within_spheres_in_the_crystal_μB": {"Eu": 5.99}}, "structure": {"origin_choice": 2, "cell": {"a": 6.261, "c": 9.482}, "sites": [["Tl", "2a", 0.25, 0.25, 0.25], ["Eu", "2b", 0.25, 0.25, 0.75], ["Mo", "4d", 0.25, 0.75, 0], ["O", "16k", 0.0537, 0.637, 0.1116]], "relaxed_in": "r²SCAN", "starting_structure": "a calculated one from the Materials Project", "slab": {"atoms": 144, "thickness_A": 17.8, "surface_cell": {"a": 6.26, "b": 19.97, "gamma": 90.0}}}, "ground_state": {"method": "r²SCAN", "program": "dft", "energy_above_hull_meV_per_atom": 0, "magnetic_order": "ferromagnetic", "kind_of_order_is_decided_in_this_method": false}, "notes_on_the_results": {"notes": ["The values leave out spin–orbit coupling, which takes the crystal's gap from 0.47 to 0.49 eV, and can move both band edges.", "Another cut of this face gives 0.4 J/m².", "The remaining notes are on the crystal's structure and ground state.", "Its Eu has a moment of about 6 μB, which marks it as trivalent, or nearly so. The real trivalent ion has no moment in its ground state, since its orbital moment, which is left out here, cancels its spin. r²SCAN also puts its one empty majority-spin 4f level at or just above the Fermi level, which closes any real gap or makes it far too narrow.", "The magnetic order is undecided, since the lowest states are too close to rank with confidence.", "The gap depends on the order: in r²SCAN and on the same k-points, another state, with opposed spins and no net moment, has a gap that is 0.16 eV wider."]}, "run_times": {"this_property": ["The learned potential PET-OMat, first guess at the structure, which DFT may not use (24 atoms): 11 s on 4 vCPUs (Intel Xeon).", "The learned potential PET-OMat, screening and relaxations of candidate slabs, 4 runs: from 2.9 min (at most 96 atoms, 1 face) to 13 min (at most 96 atoms, 12 faces) on 16 vCPUs (Intel Xeon), summing to 24 min.", "r²SCAN relaxation in a fixed cell, 9 runs (spin-polarised, cell with vacuum): from 1.9 min (72 atoms, 12 k-points, 6 steps) to 24 min (144 atoms, 12 k-points, 6 steps) on 16 vCPUs (Intel Xeon), summing to 93 min.", "r²SCAN single point, 16 runs (spin-polarised): from 21 s (24 atoms, 90 k-points) to 18 min (144 atoms, 27 k-points, cell with vacuum) on 16 vCPUs (Intel Xeon), summing to 74 min.", "r²SCAN single point with band energies, 5 runs (spin-polarised): from 17 s (24 atoms, 75 k-points, bands at 1 k-point) to 22 min (144 atoms, 27 k-points, bands at 11 k-points, cell with vacuum) on 16 vCPUs (Intel Xeon), summing to 51 min.", "r²SCAN single point with band energies (24 atoms, 32 k-points, bands at 1 k-point, spin-polarised): 37 s on 4 vCPUs (Intel Xeon).", "HSE06 single point with band energies (24 atoms, 32 k-points, bands at 2 k-points, spin-polarised): 52 s on 16 vCPUs (AMD EPYC).", "HSE06 single point, 3 runs (spin-polarised, cell with vacuum): from 6.5 min (48 atoms, 6 k-points) to 26 min (96 atoms, 4 k-points) on 16 vCPUs (Intel Xeon), summing to 51 min.", "HSE06 single point (96 atoms, 8 k-points, spin-polarised, cell with vacuum): 51 min on 32 vCPUs (Intel Xeon).", "Together these used 105 vCPU-hours.", "These runs were for 4 cuts of its faces together."]}}